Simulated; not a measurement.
{"formula": "ScZnGaSi", "space_group": "Pmmm", "property": "orbital make-up of the electronic states", "method": {"name": "r²SCAN, with Löwdin's projections of the states", "program": "our DFT code", "known_error": "In our tests on 61 crystals, our DFT code and VASP agreed within 0.05 eV on a centre and 1 point on a share nine times in ten, but another choice of orbitals often changes a share by 10 to 60% of itself, and typically moves a centre by 0.1 eV, or by 0.3 for an early metal's d and 0.7 for a metal's p."}, "notes": ["Our DFT code projects the states on free atoms' orbitals, made orthogonal by Löwdin's method, and our own script averages over energy, so counts and shares are approximate.", "A shell's centre is the mean energy of the middle 80% of its filled states, over all its element's atoms, and its marks are the means around their 10% and 90% points. Its count includes its share of the bonds, so a formally empty shell has one too.", "In our tests against measurement (in arXiv:1505.05245 and arXiv:2007.11150), r²SCAN put the d states of Zn and Cd 1.6 to 3.2 eV too high.", "Energies are from the Fermi level, and states are counted down to −17 eV. A shell may have gaps between its marks, so its centre is a mean and needn't be a level. Weight in a distant band can pull a mark far out, and the centre too.", "Densities of states are of both spins, and are converged to about 5%, except beside narrow peaks and in dips. Those at the Fermi level are averaged over about 0.1 eV, so beside a steep edge they take in its tail.", "The rest of the states lies in shells that aren't named, such as most elements' outer s, or in no orbital, as between the atoms. Most metals' empty p shells aren't projected on, so their neighbours' counts and shares take in part of that weight.", "The d shell of Sc is wide enough to take in part of the neighbours' states, so its weight in the filled states and at the Fermi level can be too high."], "values": {"filled_shells": {"Sc 3d": {"electrons_per_atom": 2.3, "centre_eV": -2.5, "lower_mark_eV": -6.8, "upper_mark_eV": -0.4}, "Zn 3d": {"electrons_per_atom": 9.9, "centre_eV": -7.87, "lower_mark_eV": -8.2, "upper_mark_eV": -7.4}, "Ga 4s": {"electrons_per_atom": 1.3, "centre_eV": -6.81, "lower_mark_eV": -10.4, "upper_mark_eV": -2.4}, "Ga 4p": {"electrons_per_atom": 2.5, "centre_eV": -4.03, "lower_mark_eV": -9.1, "upper_mark_eV": -1.0}, "Si 3p": {"electrons_per_atom": 3.0, "centre_eV": -3.71, "lower_mark_eV": -7.8, "upper_mark_eV": -1.3}}, "states_at_the_fermi_level_per_eV_per_atom": 0.38, "mean_states_per_eV_per_atom_in_ranges_from_the_fermi_level": {"−1.5 to 0 eV": 0.3, "−0.3 to 0 eV": 0.39, "0 to 0.3 eV": 0.35, "0 to 1.5 eV": 0.4}, "shares_at_the_fermi_level_percent": {"Sc 3d": 37, "Ga 4p": 19, "Si 3p": 17, "Ga 4s": 6, "Zn 3d": 1, "the rest": 21}, "states_at_the_fermi_level_per_eV_per_atom_of_its_element": {"Sc 3d": 0.56, "Zn 3d": 0.013, "Ga 4s": 0.087, "Ga 4p": 0.29, "Si 3p": 0.25}}, "structure": {"cell": {"a": 3.922, "b": 3.972, "c": 4.107}, "sites": [["Sc", "1a", 0, 0, 0], ["Zn", "1g", 0, 0.5, 0.5], ["Ga", "1d", 0.5, 0, 0.5], ["Si", "1f", 0.5, 0.5, 0]], "relaxed_in": "r²SCAN", "starting_structure": "a calculated one from the Alexandria database"}, "ground_state": {"method": "r²SCAN", "program": "our DFT code", "energy_above_hull_meV_per_atom": 84, "magnetic_order": "none"}, "notes_on_the_results": {"notes": ["Within 1.5 eV of the Fermi level the density of states, per eV and atom and averaged over about 0.1 eV, is highest (0.45) at the upper end of that range. Within 1.5 eV of the Fermi level it is lowest (0.23) at −0.90 eV."]}, "run_times": {"this_property": ["Our DFT code, r²SCAN single point with density of states (4 atoms, 9×9×9 k-mesh, 4,624-point k-mesh for the density of states): 29 s on 4 vCPUs (AMD EPYC)."]}}